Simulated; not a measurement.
{"formula": "Na2SO4·8H2O", "space_group": "P-1", "property": "band gap under pressure", "method": {"name": "r²SCAN+rVV10, from cells of slightly less and more volume with the shape and atoms relaxed, at 0 K", "program": "dft", "known_error": "In our tests of r²SCAN on nine mostly stiff crystals without moments, the gap's dE/d ln V was on average 1.0 eV from the measured one and its dE/dP 7 meV per GPa, though a soft crystal's error per GPa can be many times that."}, "notes": ["Its molecules, chains or layers are only weakly bound to one another, so the modulus, and any slope per GPa, is rough.", "The remaining notes are on the crystal's structure and ground state.", "The gap in r²SCAN+rVV10 is typically 20 to 30% too narrow, by our tests."], "structure": {"cell": {"a": 7.857, "b": 8.042, "c": 8.196, "alpha": 85.75, "beta": 85.96, "gamma": 88.37}, "sites": [["Na", "1a", 0, 0, 0], ["Na", "1f", 0.5, 0, 0.5], ["Na", "2i", 0.1353, 0.5915, 0.8183], ["H", "2i", 0.0567, 0.6631, 0.508], ["H", "2i", 0.1132, 0.4024, 0.4046], ["H", "2i", 0.1252, 0.2526, 0.7129], ["H", "2i", 0.1369, 0.1176, 0.456], ["H", "2i", 0.1661, 0.9219, 0.6911], ["H", "2i", 0.1681, 0.9443, 0.391], ["H", "2i", 0.2034, 0.3094, 0.1012], ["H", "2i", 0.2502, 0.2409, 0.9345], ["H", "2i", 0.3021, 0.9147, 0.8178], ["H", "2i", 0.3084, 0.3097, 0.6407], ["H", "2i", 0.4003, 0.0918, 0.1501], ["H", "2i", 0.4178, 0.6605, 0.454], ["H", "2i", 0.4419, 0.6507, 0.9153], ["H", "2i", 0.4643, 0.9092, 0.1698], ["H", "2i", 0.4896, 0.3307, 0.3867], ["H", "2i", 0.4935, 0.4835, 0.8376], ["S", "2i", 0.2124, 0.6688, 0.204], ["O", "2i", 0.0323, 0.3116, 0.4069], ["O", "2i", 0.1075, 0.8236, 0.2147], ["O", "2i", 0.1322, 0.5499, 0.1059], ["O", "2i", 0.1837, 0.8838, 0.805], ["O", "2i", 0.1962, 0.0104, 0.48], ["O", "2i", 0.2199, 0.3226, 0.7305], ["O", "2i", 0.2286, 0.5909, 0.374], ["O", "2i", 0.2284, 0.2048, 0.0512], ["O", "2i", 0.3866, 0.7077, 0.1301], ["O", "2i", 0.4413, 0.5938, 0.8144], ["O", "2i", 0.4843, 0.2895, 0.5027], ["O", "2i", 0.4884, 0.0206, 0.2009]], "relaxed_in": "r²SCAN+rVV10", "starting_structure": "a calculated one from the Materials Project"}, "values": {"gap_slope_with_pressure_meV_per_GPa": 184, "gap_slope_with_log_volume_eV": -5.71, "least_direct_gap_slope_with_log_volume_eV": -5.39, "hydrostatic_bulk_modulus_GPa": 31.0}, "ground_state": {"method": "r²SCAN+rVV10", "program": "dft", "energy_above_hull_meV_per_atom": 0, "band_gap_eV": 5.9, "magnetic_order": "none"}, "notes_on_the_results": {"notes": ["With 2% less and more volume (steps of 0.02 in ln V), and the shape and atoms relaxed, the pressure changes by +0.65 and −0.58 GPa, which is a bulk modulus of 31.0 GPa. Each 1% of volume changes a by 0.34%, b by 0.31% and c by 0.35%, and the angles too.", "The r²SCAN+rVV10 gap changes by +114 meV when squeezed and by −114 meV when stretched, so dE/d ln V is −5.71 eV and dE/dP is 184.5 meV per GPa.", "The least direct gap changes by +104 meV when squeezed and by −112 meV when stretched, so its dE/d ln V is −5.39 eV and its dE/dP is 174.2 meV per GPa."]}, "run_times": {"this_property": ["r²SCAN+rVV10 relaxation in a fixed cell, 9 runs (62 atoms, 90 k-points): from 29 s (2 steps) to 78 s (5 steps) on 16 vCPUs (AMD EPYC), summing to 8.2 min.", "r²SCAN+rVV10 single point with band energies, 3 runs (62 atoms): from 21 s (3×3×3 k-mesh, bands at 55 k-points) to 23 s (16 k-points, bands at 56 k-points) on 16 vCPUs (AMD EPYC), summing to 67 s.", "Together these used 2.5 vCPU-hours."]}}